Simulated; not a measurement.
{"formula": "NbPdZn2", "space_group": "P4/mmm", "property": "relaxed structure and formation energy", "method": {"name": "r²SCAN", "program": "dft", "known_error": "On alloys and other crystals with few anions or none in our tests, it missed measured formation enthalpies by 0.05 eV per atom and volumes by 1.5% on average. Its competing phases and elements may have used any of our builds. Put on one zero, their energies agreed within 0.13 meV per atom in nine of ten, but about one magnetic run in fifty ended in another state."}, "notes": ["A learned potential took the relaxation's first steps, and DFT finished it. No distortion of lower symmetry was looked for, except any that an order of spins or orbitals brings, so the crystal may be unstable against one.", "The hull is built from a list of measured and predicted phases of these elements, in the same method. Most of those were relaxed by a learned potential and then loosely by DFT, which in a few left the potential's cell as it was.", "In our tests the cohesive energies of 22 transition metals missed by 0.4 eV per atom on average, and a compound carries its elements' errors in proportion.", "The states at the Fermi level are averaged over about 0.1 eV.", "The formation energy is relative to bcc Nb, fcc Pd (ferromagnetic in r²SCAN, unlike the real metal; the moments lower that metal by about 10 meV per Pd atom) and hcp Zn.", "Our list of phases has no other structure of this formula, so none was compared."], "structure": {"cell": {"a": 2.913, "c": 7.033}, "sites": [["Nb", "1a", 0, 0, 0], ["Pd", "1b", 0, 0, 0.5], ["Zn", "2h", 0.5, 0.5, 0.2701]], "relaxed_in": "r²SCAN", "before_relaxation": {"source": "a calculated one from the Alexandria database", "space_group": "P4/mmm", "cell": {"a": 2.89, "c": 7.379}, "sites": [["Nb", "1a", 0, 0, 0], ["Pd", "1b", 0, 0, 0.5], ["Zn", "2h", 0.5, 0.5, 0.2685]]}}, "values": {"formation_energy_eV_per_atom": -0.309, "energy_above_hull_meV_per_atom": 84, "cohesive_energy_eV_per_atom": 3.68, "band_gap_eV": 0.0, "states_at_fermi_level_per_eV_per_atom": 0.39, "unenhanced_sommerfeld_coefficient_mJ_per_K2_per_mol_of_atoms": 0.92, "density_g_per_cm3": 9.18, "volume_Å3_per_atom": 14.92, "magnetic_order": "none", "dimensions_of_bonding": 3, "is_polar": false, "nearest_neighbours_Å": {"Pd–Zn": 2.62, "Nb–Zn": 2.8}, "neighbours": {"Nb": "8 Zn at 2.80 Å and 4 Nb at 2.91 Å [cuboctahedron]", "Pd": "8 Zn at 2.62 Å and 4 Pd at 2.91 Å [cuboctahedron]", "Zn": "4 Pd at 2.62 Å, 4 Nb at 2.80 Å and 4 Zn at 2.91 Å"}, "shortest_distances_of_other_pairs_Å": {"Nb–Pd": 3.52}, "lowest_mixture_of_other_formulas": [{"formula": "PdZn", "space_group": "P4/mmm", "share_of_atoms": 0.495, "formation_energy_eV_per_atom": -0.596, "structure_is_from": "the Materials Project"}, {"formula": "Nb6Zn7", "space_group": "R-3m", "share_of_atoms": 0.469, "formation_energy_eV_per_atom": -0.204, "structure_is_from": "the Materials Project"}, {"formula": "Nb15Pd", "space_group": "Pm-3m", "share_of_atoms": 0.036, "formation_energy_eV_per_atom": -0.062, "structure_is_from": "our own calculations"}], "energy_above_that_mixture_meV_per_atom": 84}, "notes_on_the_results": {"notes": ["No lower state came from starting with parallel or opposed spins."]}, "run_times": {"relaxation_and_ground_state": ["The learned potential PET-MAD, first guess at the structure, which DFT may not use (4 atoms): 16 s on 4 vCPUs (AMD EPYC).", "r²SCAN single point, 9 runs: from 4 s (4 atoms, 576 k-points, light settings) to 16 s (8 atoms, 288 k-points, spin-polarised, light settings) on 4 vCPUs (Intel Xeon), summing to 86 s.", "r²SCAN relaxation (4 atoms, 600 k-points, 7 steps): 9 s on 4 vCPUs (Intel Xeon).", "r²SCAN relaxation (4 atoms, 3,468 k-points, 7 steps): 9 s on 16 vCPUs (AMD EPYC).", "r²SCAN single point with band energies (4 atoms, 726 k-points, bands at 325 k-points): 10 s on 4 vCPUs (Intel Xeon).", "Together these used 10 vCPU-minutes."]}}